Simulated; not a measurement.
{"material": "Au(111) on TaN-ended Ta₂N(11−21) (ε-Fe₂N structure)", "family": "metal films on conducting carbides and nitrides", "design": {"metal": "Au(111)", "substrate": "Ta2N(11-21):TaN"}, "interface": "Au(111) on TaN-ended Ta₂N(11−21) (ε-Fe₂N structure)", "metal_structure": "fcc", "model": "A clean film on a clean face, at 0 K. It is strained to a common cell with at least six of its atoms to a layer, and never to a smaller one or a multiple of that, even where the two lattices match, so it usually meets the face at many different sites. The work of adhesion is the work to part them, or twice the metal's surface energy if that is less. The contact angle follows from it by the Young–Dupré equation.", "method": "r²SCAN+rVV10 with PAW at 450 eV, in the DFT code. The learned potential PET-MAD searched for the face's reconstruction and the film's placing, and DFT relaxed the lowest that it found, with the ceramic's lower half held and the film's outer layers rigid. There is no dipole correction. Each material's crystal and surface energy, and an insulator's band edges, were calculated once beforehand, and aren't among this design's timed runs.", "check_against_measurements": {"summary": "The work of adhesion was compared with published wetting, mostly read at second hand (Samsonov 1980, Xiao 1996, Nicholas 1998, Frage 2002, and others). Nearly all is of liquid drops, whose works were divided by 0.78, the median ratio of the liquids' measured tensions to the calculated surface energies. Only six pairs on these crystals were scored, too few for a verdict. Changes between Ag, Cu, Co and Ni on TiN were 0.89 J/m² off, against 1.68 for predicting none. The one change of substrate was 2.7 J/m² off, against a single doubtful angle for Co on ZrN, so the least change is supported only for a change of metal. On TiN and TiC, Ag, Cu, Co and Sn came out 0.5 to 1.2 J/m² too high. Pairs that reacted in the laboratory or were disputed were left out, though some are allowed here, such as Co on TiC. The angle was not scored, and the height is unchecked. Those six are all on the rock salt structure. Two that were found later, Cu on Mo₂C and Ag on Ti₂SnC, were missed by 0.1 and 0.2 J/m². The second was calculated to wet fully, so its value is just twice silver's surface energy. The other structures are unchecked, as are films of Sb, Bi and compounds.", "properties": {"work of adhesion": {"bar": "missed, with an error in a change of 1.30 J/m² where at most 0.45 was allowed, on 4 independent changes where 8 were needed", "least_change_taken_as_resolved": "1.5 J/m²"}}}, "known_limit": "The work to part is the strained film's, while the metal's surface energy is the unstrained one. The contact angle, the cap on the work of adhesion and any interface energy therefore mix the two, and may be biased where the strain changes the film's area by over 5%, as it does in this cell. The size of that bias wasn't calculated.", "warnings": ["This face's ending names its highest atoms, or an ionic crystal's highest cation, which needn't make up its whole outer plane."], "work_of_adhesion_J_per_m2": 2.45, "work_to_part_J_per_m2": 3.08, "work_to_part_before_sides_relax_J_per_m2": 3.6, "work_to_part_by_PET_MAD_J_per_m2": 2.59, "given_back_as_sides_relax_J_per_m2": {"film": 0.13, "ceramic": 0.39}, "contact_angle_degrees": 0, "metal_surface_energy_J_per_m2": 1.22, "ceramic_surface_energy_mean_of_both_faces_J_per_m2": 2.89, "first_layer_above_highest_ceramic_atom_angstrom": 2.26, "first_layer_to_nearest_ceramic_atom": {"Au–Ta": {"least_angstrom": 2.69, "mean_angstrom": 2.82, "film_atoms": 15, "film_atoms_near_the_least": 15, "near_means_within_angstrom": 0.35}, "Au–N": {"least_angstrom": 2.89, "mean_angstrom": 3.32, "film_atoms": 15, "film_atoms_near_the_least": 7, "near_means_within_angstrom": 0.35}}, "in_the_top_angstrom_of_a_cell_of_the_bare_face": "2 N and 6 Ta", "area_angstrom2": 102.1, "film_principal_strains": [-0.0043, -0.0608], "angle_as_laid_between_film_shortest_in_plane_bond_and_face_shortest_repeat_degrees": 0.0, "k_mesh": [4, 2, 1], "crystals": ["Ta₂N is indexed in P-31m, with a = 5.279 Å, c = 4.921 Å, as DFT relaxed it. It started from the Materials Project's entry mp-1079438, which PET-MAD relaxed first."], "structure_relaxed_by_PET_MAD": {"cell_angstrom": [[7.217, 0.0, 0.0], [-2.849, 14.149, 0.0], [0.0, 0.0, 28.948]], "elements": ["Ta", "Ta", "Ta", "Ta", "Ta", "Ta", "N", "N", "Ta", "Ta", "Ta", "Ta", "Ta", "Ta", "N", "N", "N", "N", "Ta", "Ta", "Ta", "Ta", "Ta", "Ta", "N", "N", "Ta", "Ta", "Ta", "Ta", "Ta", "Ta", "N", "N", "N", "N", "Ta", "Ta", "Ta", "Ta", "Ta", "Ta", "N", "N", "Ta", "Ta", "Ta", "Ta", "Ta", "Ta", "N", "N", "N", "N", "Ta", "Ta", "Ta", "Ta", "Ta", "Ta", "N", "N", "Ta", "Ta", "Ta", "Ta", "Ta", "Ta", "N", "N", "N", "N", "Au", "Au", "Au", "Au", "Au", "Au", "Au", "Au", "Au", "Au", "Au", "Au", "Au", "Au", "Au", "Au", "Au", "Au", "Au", "Au", "Au", "Au", "Au", "Au", "Au", "Au", "Au", "Au", "Au", "Au", "Au", "Au", "Au", "Au", "Au", "Au", "Au", "Au", "Au", "Au", "Au", "Au", "Au", "Au", "Au", "Au", "Au", "Au", "Au", "Au", "Au", "Au", "Au", "Au", "Au", "Au", "Au", "Au", "Au", "Au"], "positions_angstrom": [[2.276, 9.987, 13.643], [3.699, 3.038, 13.551], [0.297, 7.586, 13.585], [1.562, 0.505, 13.545], [4.054, 12.323, 13.581], [5.615, 5.295, 13.588], [-1.079, 12.598, 13.326], [0.472, 5.519, 13.33], [-0.76, 10.504, 13.211], [0.633, 3.429, 13.2], [1.055, 12.835, 13.316], [2.59, 5.763, 13.402], [4.668, 8.145, 13.249], [5.933, 1.073, 13.324], [4.328, 10.262, 13.321], [5.758, 3.211, 13.331], [0.744, 9.262, 12.327], [2.156, 2.183, 12.35], [-1.137, 12.722, 11.242], [0.339, 5.652, 11.247], [4.149, 10.369, 11.204], [5.592, 3.298, 11.202], [2.262, 8.022, 11.341], [3.654, 0.935, 11.349], [4.382, 8.231, 11.129], [5.774, 1.168, 11.163], [3.136, 13.206, 10.96], [4.563, 6.108, 10.965], [-0.715, 8.493, 10.917], [0.679, 1.409, 10.936], [1.21, 10.837, 10.921], [2.604, 3.749, 10.899], [0.787, 7.282, 9.928], [2.196, 0.206, 9.931], [4.597, 11.98, 9.894], [6.04, 4.91, 9.9], [4.183, 8.392, 8.951], [5.608, 1.317, 8.951], [0.828, 13.107, 8.95], [2.253, 6.033, 8.95], [-1.102, 10.75, 8.95], [0.323, 3.676, 8.95], [1.012, 10.988, 8.749], [2.437, 3.913, 8.749], [1.205, 8.873, 8.577], [2.63, 1.798, 8.577], [3.141, 11.264, 8.512], [4.566, 4.19, 8.512], [-2.169, 13.609, 8.568], [-0.744, 6.535, 8.568], [4.808, 9.898, 5.509], [6.233, 2.823, 5.509], [2.747, 7.588, 7.636], [4.171, 0.513, 7.636], [0.828, 11.184, 6.603], [2.252, 4.109, 6.603], [-1.09, 8.774, 6.528], [0.334, 1.699, 6.528], [2.791, 13.482, 6.634], [4.216, 6.408, 6.634], [-2.313, 13.731, 6.272], [-0.888, 6.657, 6.272], [-2.051, 11.605, 6.443], [-0.627, 4.531, 6.443], [-0.195, 13.973, 6.319], [1.23, 6.898, 6.319], [3.169, 9.295, 6.433], [4.594, 2.221, 6.433], [1.272, 12.807, 5.5], [2.696, 5.732, 5.5], [1.003, 9.068, 6.25], [2.428, 1.993, 6.25], [3.09, 21.127, 15.863], [5.232, 23.047, 15.948], [3.792, 18.274, 16.09], [5.746, 20.193, 16.071], [0.477, 22.032, 15.564], [4.464, 15.404, 15.865], [6.372, 17.289, 15.736], [1.135, 19.153, 15.845], [5.087, 12.608, 16.201], [7.138, 14.417, 15.978], [1.838, 16.315, 16.016], [5.498, 9.736, 15.957], [7.634, 11.599, 15.812], [2.493, 13.54, 15.564], [3.01, 10.806, 16.185], [1.758, 20.739, 18.437], [3.798, 22.605, 18.49], [2.329, 17.919, 18.556], [4.358, 19.812, 18.579], [6.408, 21.696, 18.488], [2.924, 15.076, 18.454], [4.944, 16.967, 18.47], [6.956, 18.852, 18.457], [3.495, 12.266, 18.622], [5.537, 14.164, 18.573], [7.538, 16.036, 18.512], [4.067, 9.402, 18.526], [6.111, 11.296, 18.538], [8.135, 13.189, 18.438], [8.671, 10.347, 18.549], [0.27, 20.424, 21.08], [2.296, 22.31, 21.08], [0.84, 17.594, 21.08], [2.866, 19.48, 21.08], [4.891, 21.367, 21.08], [1.41, 14.764, 21.08], [3.435, 16.651, 21.08], [5.461, 18.537, 21.08], [1.979, 11.934, 21.08], [4.005, 13.821, 21.08], [6.031, 15.707, 21.08], [2.549, 9.104, 21.08], [4.575, 10.991, 21.08], [6.601, 12.877, 21.08], [7.17, 10.048, 21.08], [3.351, 21.053, 23.448], [5.377, 22.939, 23.448], [3.921, 18.223, 23.448], [5.946, 20.109, 23.448], [0.755, 21.996, 23.448], [4.49, 15.393, 23.448], [6.516, 17.28, 23.448], [1.325, 19.166, 23.448], [5.06, 12.563, 23.448], [7.086, 14.45, 23.448], [1.895, 16.336, 23.448], [5.63, 9.733, 23.448], [7.656, 11.62, 23.448], [2.465, 13.506, 23.448], [3.034, 10.676, 23.448]]}, "structure_relaxed_by_DFT": {"cell_angstrom": [[7.217, 0.0, 0.0], [-2.849, 14.149, 0.0], [0.0, 0.0, 28.948]], "elements": ["Ta", "Ta", "Ta", "Ta", "Ta", "Ta", "N", "N", "Ta", "Ta", "Ta", "Ta", "Ta", "Ta", "N", "N", "N", "N", "Ta", "Ta", "Ta", "Ta", "Ta", "Ta", "N", "N", "Ta", "Ta", "Ta", "Ta", "Ta", "Ta", "N", "N", "N", "N", "Ta", "Ta", "Ta", "Ta", "Ta", "Ta", "N", "N", "Ta", "Ta", "Ta", "Ta", "Ta", "Ta", "N", "N", "N", "N", "Ta", "Ta", "Ta", "Ta", "Ta", "Ta", "N", "N", "Ta", "Ta", "Ta", "Ta", "Ta", "Ta", "N", "N", "N", "N", "Au", "Au", "Au", "Au", "Au", "Au", "Au", "Au", "Au", "Au", "Au", "Au", "Au", "Au", "Au", "Au", "Au", "Au", "Au", "Au", "Au", "Au", "Au", "Au", "Au", "Au", "Au", "Au", "Au", "Au", "Au", "Au", "Au", "Au", "Au", "Au", "Au", "Au", "Au", "Au", "Au", "Au", "Au", "Au", "Au", "Au", "Au", "Au", "Au", "Au", "Au", "Au", "Au", "Au", "Au", "Au", "Au", "Au", "Au", "Au"], "positions_angstrom": [[2.27, 9.975, 13.623], [3.709, 3.062, 13.519], [0.247, 7.576, 13.557], [1.539, 0.481, 13.519], [4.052, 12.295, 13.547], [5.622, 5.286, 13.596], [-1.069, 12.598, 13.328], [0.461, 5.508, 13.346], [-0.761, 10.517, 13.181], [0.635, 3.422, 13.172], [1.091, 12.806, 13.236], [2.561, 5.744, 13.417], [4.662, 8.149, 13.241], [5.944, 1.066, 13.308], [4.327, 10.246, 13.314], [5.771, 3.188, 13.328], [0.743, 9.246, 12.32], [2.16, 2.163, 12.341], [-1.122, 12.72, 11.224], [0.352, 5.649, 11.246], [4.157, 10.378, 11.197], [5.601, 3.324, 11.203], [2.266, 8.006, 11.327], [3.663, 0.947, 11.332], [4.371, 8.24, 11.139], [5.773, 1.176, 11.162], [3.121, 13.192, 10.921], [4.561, 6.097, 10.947], [-0.726, 8.489, 10.906], [0.668, 1.405, 10.926], [1.251, 10.824, 10.9], [2.636, 3.753, 10.896], [0.775, 7.284, 9.931], [2.185, 0.212, 9.931], [4.62, 11.999, 9.885], [6.06, 4.937, 9.899], [4.183, 8.392, 8.951], [5.608, 1.317, 8.951], [0.828, 13.107, 8.95], [2.253, 6.033, 8.95], [-1.102, 10.75, 8.95], [0.323, 3.676, 8.95], [1.012, 10.988, 8.749], [2.437, 3.913, 8.749], [1.205, 8.873, 8.577], [2.63, 1.798, 8.577], [3.141, 11.264, 8.512], [4.566, 4.19, 8.512], [-2.169, 13.609, 8.568], [-0.744, 6.535, 8.568], [4.808, 9.898, 5.509], [6.233, 2.823, 5.509], [2.747, 7.588, 7.636], [4.171, 0.513, 7.636], [0.828, 11.184, 6.603], [2.252, 4.109, 6.603], [-1.09, 8.774, 6.528], [0.334, 1.699, 6.528], [2.791, 13.482, 6.634], [4.216, 6.408, 6.634], [-2.313, 13.731, 6.272], [-0.888, 6.657, 6.272], [-2.051, 11.605, 6.443], [-0.627, 4.531, 6.443], [-0.195, 13.973, 6.319], [1.23, 6.898, 6.319], [3.169, 9.295, 6.433], [4.594, 2.221, 6.433], [1.272, 12.807, 5.5], [2.696, 5.732, 5.5], [1.003, 9.068, 6.25], [2.428, 1.993, 6.25], [3.059, 21.166, 15.841], [5.199, 23.07, 15.875], [3.781, 18.303, 16.087], [5.715, 20.23, 16.077], [0.455, 22.065, 15.55], [4.463, 15.425, 15.849], [6.346, 17.316, 15.665], [1.106, 19.184, 15.822], [5.065, 12.636, 16.166], [7.118, 14.468, 15.952], [1.83, 16.356, 16.01], [5.493, 9.812, 15.92], [7.627, 11.646, 15.764], [2.473, 13.578, 15.492], [2.989, 10.821, 16.175], [1.74, 20.728, 18.364], [3.792, 22.592, 18.404], [2.326, 17.909, 18.501], [4.346, 19.807, 18.532], [6.4, 21.696, 18.446], [2.927, 15.061, 18.384], [4.945, 16.956, 18.409], [6.948, 18.841, 18.381], [3.499, 12.263, 18.573], [5.548, 14.159, 18.515], [7.545, 16.027, 18.466], [4.07, 9.387, 18.445], [6.11, 11.289, 18.484], [8.144, 13.171, 18.33], [8.671, 10.336, 18.501], [0.22, 20.401, 20.942], [2.246, 22.288, 20.942], [0.79, 17.571, 20.942], [2.816, 19.458, 20.942], [4.841, 21.344, 20.942], [1.36, 14.741, 20.942], [3.385, 16.628, 20.942], [5.411, 18.514, 20.942], [1.929, 11.911, 20.942], [3.955, 13.798, 20.942], [5.981, 15.684, 20.942], [2.499, 9.082, 20.942], [4.525, 10.968, 20.942], [6.551, 12.855, 20.942], [7.12, 10.025, 20.942], [3.301, 21.03, 23.31], [5.327, 22.916, 23.31], [3.871, 18.2, 23.31], [5.896, 20.086, 23.31], [0.705, 21.973, 23.31], [4.44, 15.37, 23.31], [6.466, 17.257, 23.31], [1.275, 19.143, 23.31], [5.01, 12.54, 23.31], [7.036, 14.427, 23.31], [1.845, 16.313, 23.31], [5.58, 9.71, 23.31], [7.606, 11.597, 23.31], [2.415, 13.484, 23.31], [2.984, 10.654, 23.31]]}, "work_of_adhesion_is_capped": "The calculated work to part is larger than the metal's own work of cohesion, so the work of adhesion is the latter. The work to part is the interface's, and a margin of under about 0.1 J/m² doesn't settle which would break first.", "run_times": ["search of a film's placings with PET-MAD (132 atoms): 86 s on 16 vCPUs (AMD EPYC).", "r²SCAN+rVV10 relaxation of a slab, 5 runs (60 to 132 atoms): 73 to 455 s each on 16 vCPUs (AMD EPYC, Intel Xeon)."]}